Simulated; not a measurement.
{"formula": "LiSr2Ge3", "space_group": "Fmmm", "property": "optical response and colour of a metal", "method": {"name": "r²SCAN", "program": "dft", "known_error": "In our tests on 21 metals, its reflectance near 633 nm missed the measured one by 4 percentage points in the median, but by 19 to 28 in copper, TiN and AuAl₂, and in an earlier test by 38 in VN."}, "notes": ["The spectrum is that of independent particles, without local fields or spin–orbit coupling. The free electrons' damping isn't calculated, but taken as 0.1 eV. The transitions between bands are smeared by 0.1 eV, and their lifetimes, which would smooth peaks and dips, are left out.", "A reflectance is a flat surface's at normal incidence, and the colour is that of its mirror reflection in daylight. They and ε are means over polarisations. The film is free-standing and has that mean ε, and the sunlight is AM1.5G. The sphere is far smaller than the wavelength, and a value for a range is a mean over photon energy."], "caution": "Some of these results are doubtful; see the notes after them.", "structure": {"cell": {"a": 8.697, "b": 9.205, "c": 14.97}, "sites": [["Li", "8i", 0, 0, 0.1659], ["Sr", "8f", 0.25, 0.25, 0.25], ["Sr", "8h", 0, 0.2588, 0], ["Ge", "8i", 0, 0, 0.3341], ["Ge", "16n", 0.2497, 0, 0.0827]], "relaxed_in": "r²SCAN", "starting_structure": "a calculated one from the Materials Project"}, "values": {"unscreened_plasma_energy_of_free_electrons_eV": null, "polarisation_of_plasmon_and_onset": "none, as they are those of the mean ε", "lowest_plasmon_eV": null, "interband_onset_eV": null, "reflectance_percent": {"450 nm": 40, "550 nm": 40, "633 nm": 39, "650 nm": 38}, "permittivity_at_633_nm": {"ε1": 13, "ε2": 11}, "interband_ε2": {"0.5 eV": 9.2, "0.75 eV": 12, "1 eV": 12, "1.25 eV": 10, "1.5 eV": 8.0, "2 eV": 11, "3 eV": 16, "5 eV": 6.8}, "colour_CIELAB": {"L*": 69, "a*": 1, "b*": -1, "C*": 1}, "sunlight_absorbed_by_an_opaque_piece_percent": 61, "daylight_through_a_10_nm_film_percent": 33, "width_of_hyperbolic_range_eV": 0.0, "absorption_of_a_small_sphere_in_water_um2_per_um3": {"400 to 700 nm": 11, "700 to 1350 nm": 5.0}, "mean_interband_ε2_from_800_to_2500_nm": 11}, "ground_state": {"method": "r²SCAN", "program": "dft", "energy_above_hull_meV_per_atom": 0, "magnetic_order": "none"}, "notes_on_the_results": {"notes": ["In this method it is a semimetal, whose few free carriers depend on how the Fermi level is smeared. Their plasma energy comes out about 1.4 eV (1.7 along a, 1.2 along b and 1.1 along c), which is too rough to count as a value, and the plasmon gets none either.", "Up to 8 eV, the mean ε₂ of the transitions between bands has local peaks of 13 at 0.9 eV, 13 at 2.2 eV and 16 at 3.0 eV. It is already over 1 at 0.3 eV, the lowest energy that is looked at, so no onset is given.", "At 633 nm, by axis, ε is 14 + 13i along a, 8.3 + 6.5i along b and 16 + 12i along c. Depending on the polarisation, it reflects 43% along a, 31% along b and 43% along c, a contrast of 12 points.", "Between 0.5 and 5 eV, a small sphere of it in water absorbs with its most prominent peak at 1.48 eV, where its cross-section for each volume is 6.0 μm² per μm³ and ε is 6.8 + 7.2i for the polarisation that absorbs most. By 5 eV that cross-section has risen further, to 65. The sphere's plasmon needs ε₁ near −3.5 and a small ε₂.", "From 3.44 eV to 5.87 eV, ε₁ is negative for one polarisation and positive for another, and that is the widest of several such stretches. But to count as hyperbolic it has to be larger in size than ε₂ in both, and no such range is 0.05 eV wide. Within that stretch it comes nearest at 5.56 eV, where ε is −3.3 + 5.1i along a, 3.4 + 6.2i along b and −3.5 + 5.0i along c."]}, "run_times": {"this_property": ["r²SCAN single point with independent-particle optics (12 atoms, 200 k-points, 103 empty bands): 51 min on 4 vCPUs (AMD EPYC)."]}}